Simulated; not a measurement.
{"formula": "YPdSb", "space_group": "F-43m", "property": "Bader charges", "method": {"name": "r²SCAN, with Bader's analysis of the density", "program": "our DFT code", "known_error": "In our tests on over 100 crystals, our DFT code's and VASP's mean charges of an element differed by 0.01 e in the median, and by about 0.3 e at most, in perchlorates, where our DFT code's match a calculation with all the electrons."}, "notes": ["A Bader charge is not an oxidation state: in a salt it's usually smaller, and in an alloy it also counts how the atoms share the space.", "Our own script averages the atoms' charges, and gives any maximum of the density on a bond between two like atoms of a non-metal or metalloid to those atoms.", "The values leave out spin–orbit coupling."], "caution": "The crystal's structure or ground state is in some doubt; see the notes after the results.", "structure": {"cell": {"a": 6.575}, "sites": [["Y", "4a", 0, 0, 0], ["Pd", "4c", 0.25, 0.25, 0.25], ["Sb", "4b", 0.5, 0.5, 0.5]], "relaxed_in": "r²SCAN", "starting_structure": "a calculated one from the Materials Project"}, "values": {"mean_charges_e": {"Y": 1.74, "Pd": -1.05, "Sb": -0.69}, "mean_basin_volumes_Å3": {"Y": 15.8, "Pd": 23.2, "Sb": 32.1}}, "ground_state": {"method": "r²SCAN", "program": "our DFT code", "energy_above_hull_meV_per_atom": 0, "magnetic_order": "none"}, "notes_on_the_results": {"notes": ["The remaining notes are on the crystal's structure and ground state.", "Without spin–orbit coupling, a narrow gap in r²SCAN of a compound of Sb, Te, Hg or Tl can be too wide as well as too narrow."]}, "run_times": {"this_property": ["Our DFT code, r²SCAN single point with Bader charges (3 atoms, 8×8×8 k-mesh): 4 s on 4 vCPUs (AMD EPYC)."]}}